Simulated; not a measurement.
{"formula": "Y2Ni3Ga4Al", "space_group": "P-4m2", "property": "relaxed structure and formation energy", "method": {"name": "r²SCAN", "program": "dft", "known_error": "On alloys and other crystals with few anions or none in our tests, it missed measured formation enthalpies by 0.05 eV per atom and volumes by 1.5% on average. Its competing phases and elements may have used any of our builds. Put on one zero, their energies agreed within 0.13 meV per atom in nine of ten, but about one magnetic run in fifty ended in another state."}, "notes": ["A learned potential took the relaxation's first steps, and DFT finished it. No distortion of lower symmetry was looked for, except any that an order of spins or orbitals brings, so the crystal may be unstable against one.", "The hull is built from a list of measured and predicted phases of these elements, in the same method. Most of those were relaxed by a learned potential and then loosely by DFT, which in a few left the potential's cell as it was.", "In our tests the cohesive energies of 22 transition metals missed by 0.4 eV per atom on average, and a compound carries its elements' errors in proportion.", "The states at the Fermi level are averaged over about 0.1 eV.", "A label such as Ni1 counts that element's sites, in the structure's order.", "Our list of phases has no other structure of this formula, so none was compared."], "values": {"formation_energy_eV_per_atom": -0.618, "energy_above_hull_meV_per_atom": 84, "cohesive_energy_eV_per_atom": 4.33, "band_gap_eV": 0.0, "states_at_fermi_level_per_eV_per_atom": 0.53, "unenhanced_sommerfeld_coefficient_mJ_per_K2_per_mol_of_atoms": 1.26, "density_g_per_cm3": 6.61, "volume_Å3_per_atom": 16.56, "magnetic_order": "none", "dimensions_of_bonding": 3, "is_polar": false, "nearest_neighbours_Å": {"Ni–Ga": 2.33, "Ga–Al": 2.51, "Y–Ga": 3.07}, "neighbours": {"Y": "8 Ga (4 at 3.07 and 4 at 3.19 Å), 6 Ni (4 at 3.07 and 2 at 3.34 Å) and 2 Al at 3.34 Å", "Ni1": "4 Ga at 2.51 Å, 4 Al at 2.84 Å and 4 Y at 3.34 Å [distorted cuboctahedron]", "Ni2": "5 Ga (1 at 2.33 and 4 at 2.39 Å) and 4 Y at 3.07 Å", "Ga1 and Ga2": "4 Ni at 2.39 Å, 4 Ga at 2.84 Å and 4 Y at 3.19 Å [distorted cuboctahedron]", "Ga3": "3 Ni (1 at 2.33 and 2 at 2.51 Å), 2 Al at 2.51 Å and 4 Y at 3.07 Å", "Al": "4 Ga at 2.51 Å, 4 Ni at 2.84 Å and 4 Y at 3.34 Å [distorted cuboctahedron]"}, "shortest_distances_of_other_pairs_Å": {"Ni–Ni": 3.85}, "lowest_mixture_of_other_formulas": [{"formula": "YNiGa2", "space_group": "Cmmm", "share_of_atoms": 0.8, "formation_energy_eV_per_atom": -0.708, "structure_is_by_analogy": true}, {"formula": "NiAl", "space_group": "Pm-3m", "share_of_atoms": 0.2, "formation_energy_eV_per_atom": -0.676, "structure_is_from": "the Materials Project"}], "energy_above_that_mixture_meV_per_atom": 84}, "structure": {"cell": {"a": 4.014, "c": 10.28}, "sites": [["Y", "2g", 0, 0.5, 0.2593], ["Ni", "1a", 0, 0, 0], ["Ni", "2g", 0, 0.5, 0.6265], ["Ga", "1c", 0.5, 0.5, 0.5], ["Ga", "1d", 0, 0, 0.5], ["Ga", "2g", 0, 0.5, 0.8533], ["Al", "1b", 0.5, 0.5, 0]], "relaxed_in": "r²SCAN", "before_relaxation": {"source": "a calculated one from the Alexandria database", "space_group": "P-4m2", "cell": {"a": 4.04, "c": 10.414}, "sites": [["Y", "2g", 0, 0.5, 0.2606], ["Ni", "1a", 0, 0, 0], ["Ni", "2g", 0, 0.5, 0.6281], ["Ga", "1c", 0.5, 0.5, 0.5], ["Ga", "1d", 0, 0, 0.5], ["Ga", "2g", 0, 0.5, 0.8532], ["Al", "1b", 0.5, 0.5, 0]]}}, "notes_on_the_results": {"notes": ["The formation energy is relative to hcp Y (ferromagnetic in r²SCAN, unlike the real metal; the moments lower that metal by about 40 meV per Y atom), ferromagnetic fcc Ni, α-Ga and fcc Al.", "The YNiGa₂ in the mixture lies 14 meV per atom below a measured form, which is in space group Cmcm (COD 1523101).", "No lower state came from starting with parallel or opposed spins."]}, "run_times": {"relaxation_and_ground_state": ["The learned potential PET-OMat, first guess at the structure, which DFT may not use (10 atoms): 11 s on 4 vCPUs (AMD EPYC).", "r²SCAN single point, 11 runs: from 14 s (10 atoms, 216 k-points, light settings) to 89 s (20 atoms, 98 k-points, spin-polarised, light settings) on 4 vCPUs (Intel Xeon), summing to 7.1 min.", "r²SCAN single point (20 atoms, 108 k-points, spin-polarised, light settings): 23 s on 16 vCPUs (AMD EPYC).", "r²SCAN relaxation (10 atoms, 256 k-points, 5 steps): 10 s on 16 vCPUs (AMD EPYC).", "r²SCAN single point with band energies (10 atoms, 256 k-points, bands at 148 k-points): 12 s on 16 vCPUs (AMD EPYC).", "Together these used 41 vCPU-minutes."]}}